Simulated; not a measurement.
{"formula": "Ag2Au8Bi", "space_group": "C2/m", "property": "electric field gradients and quadrupole couplings", "method": {"name": "r²SCAN", "program": "dft", "known_error": "These runs use's own PAW data, which differ from the ground state's."}, "notes": ["Spin–orbit coupling is left out, which can move the gradients at and beside Au and Bi. In our tests it moved some heavy elements' by next to nothing, and Bi's in Bi₂Se₃ by over half."], "caution": "Some of these results are doubtful; see the notes after them.", "values": {"sites": {"Ag": {"Vzz_1e21_V_per_m2": 4.11, "asymmetry": 0.61}, "Au1": {"Vzz_1e21_V_per_m2": 10.5, "asymmetry": 0.32, "isotope": "197Au", "quadrupole_coupling_size_MHz": 138, "highest_NQR_line_MHz": 70.3}, "Au2": {"Vzz_1e21_V_per_m2": 7.27, "asymmetry": 0.96, "isotope": "197Au", "quadrupole_coupling_size_MHz": 96.1, "highest_NQR_line_MHz": 54.9}, "Au3": {"Vzz_1e21_V_per_m2": 7.1, "asymmetry": 0.64, "isotope": "197Au", "quadrupole_coupling_size_MHz": 93.9, "highest_NQR_line_MHz": 50.1}, "Bi": {"Vzz_1e21_V_per_m2": 10.1, "asymmetry": 0.02, "Vzz_axis": "along a", "isotope": "209Bi", "quadrupole_coupling_size_MHz": 103, "highest_NQR_line_MHz": 17.1}}}, "structure": {"cell": {"a": 14.136, "b": 5.69, "c": 5.329, "beta": 95.71}, "sites": [["Ag", "4i", 0.3485, 0, 0.2094], ["Au", "4g", 0, 0.2575, 0], ["Au", "4i", 0.1742, 0, 0.8587], ["Au", "8j", 0.1705, 0.2546, 0.3213], ["Bi", "2c", 0, 0, 0.5]], "relaxed_in": "r²SCAN", "starting_structure": "a calculated one from the Alexandria database"}, "ground_state": {"method": "r²SCAN", "program": "dft", "energy_above_hull_meV_per_atom": 73, "magnetic_order": "none"}, "notes_on_the_results": {"notes": ["The gradients are for atoms at rest. Vzz is the tensor's principal value of largest size. A coupling is the size of eQVzz/h, for the isotope's tabulated quadrupole moment Q (Stone, IAEA, INDC(NDS)-0833, 2021, and for Bi arXiv:2503.19488). A site's number counts its element's sites in the structure's order.", "At Bi, a coarser mesh of k-points changes the gradient by 13%.", "By Löwdin's projections in the DFT code, Bi's p orbital along the axis of Vzz holds 1.10 electrons, and the two across it 1.15 each on average. These counts move charge from anions to cations, so they compare only between sites with like neighbours, and to about 0.03 electron. In our tests an imbalance of under 0.2 electron followed the gradient poorly.", "The gradient at Au1, Au2 and Au3 is less sure than the known error says. Those of linear gold(I) were 11 to 38% too small, and those of square-planar gold(III) up to 1.9 mm/s off, most of all where the measured one is near zero.", "At Ag, Au1, Au2 and Au3, a coarser mesh of k-points may change the gradient by up to a quarter, or by 0.04 × 10²¹ V/m² where it is small.", "Where the asymmetry is near 1, Vzz's sign and axis say little."]}, "run_times": {"this_property": ["r²SCAN single point with electric field gradients (11 atoms, 900 k-points): 39 s on 16 vCPUs (Intel Xeon).", "r²SCAN single point with electric field gradients on a coarser k-mesh as a check (11 atoms, 448 k-points): 53 s on 4 vCPUs (Intel Xeon).", "r²SCAN single point (11 atoms, 448 k-points): 31 s on 16 vCPUs (Intel Xeon).", "Together these used 22 vCPU-minutes."]}}